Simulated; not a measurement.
{"series": "Responses to fields and strains: HfO2 with 2 La on cation sites and 1 anion vacancy, in a cell of 32 formula units, as a (111) film", "what_changes": "the strain", "about": "These values are gathered from the members' own records, and the series may have further members that aren't given here. A pair of members is compared in the methods that have both. The methods disagree on it if two put it in opposite orders, each by more than any stated margin, and it's otherwise too close to tell if one is within that margin. Signs are counted likewise. A percentage is null where the mean size is within the margin. Agreement between methods doesn't show that they're right.", "quantities": [{"quantity": "the polar phase's static permittivity normal to the film", "methods_and_checks": ["DFT, for one domain at 0 K, from structures that the learned potential PET-MAD proposed. Each functional has its own relaxations. Against measurements, the static permittivity of stress-free cells in r²SCAN+rVV10 had errors of −31 to +145% (8 values) in HfO2 and its alloys and −11 to +27% (6 values) in ZrO2 and its alloys."], "members": [{"member": "-3%", "r²SCAN+rVV10": 24.1, "r²SCAN": 25.1, "PBEsol": 25.9, "LDA": 24.5}, {"member": "-2%", "r²SCAN+rVV10": 23.7, "r²SCAN": 24.2, "PBEsol": 25.3, "LDA": 22.8}, {"member": "-1%", "r²SCAN+rVV10": 22.5, "r²SCAN": 23.6, "PBEsol": 23.7, "LDA": 22.3}, {"member": "0%", "r²SCAN+rVV10": 22.2, "r²SCAN": 23.0, "PBEsol": 23.5, "LDA": 22.2}, {"member": "1%", "r²SCAN+rVV10": 22.4, "r²SCAN": 23.2, "PBEsol": 23.7, "LDA": 22.5}, {"member": "2%", "r²SCAN+rVV10": 23.5, "r²SCAN": 24.5, "PBEsol": 25.1, "LDA": 23.8}, {"member": "3%", "r²SCAN+rVV10": 26.7, "PBEsol": 28.7, "LDA": 26.5}], "agreement": {"margin": 0.3, "all methods": {"on_each_member's_sign": {"agree": 7, "disagree": 0}, "on_each_pair's_order": {"agree": 16, "disagree": 0, "too_close_to_tell": 5}}, "PBEsol against r²SCAN+rVV10": {"on_each_member's_sign": {"agree": 7, "disagree": 0}, "on_each_pair's_order": {"agree": 17, "disagree": 0, "too_close_to_tell": 4}, "mean_difference": 1.54, "mean_absolute_difference_as_percent_of_the_mean_size": 6.5, "mean_absolute_difference_in_changes_between_members_as_percent_of_their_mean_size": 20.4}, "LDA against r²SCAN+rVV10": {"on_each_member's_sign": {"agree": 7, "disagree": 0}, "on_each_pair's_order": {"agree": 16, "disagree": 0, "too_close_to_tell": 5}, "mean_difference": -0.0714, "mean_absolute_difference_as_percent_of_the_mean_size": 1.3, "mean_absolute_difference_in_changes_between_members_as_percent_of_their_mean_size": 28.7}, "r²SCAN against r²SCAN+rVV10": {"on_each_member's_sign": {"agree": 6, "disagree": 0}, "on_each_pair's_order": {"agree": 11, "disagree": 0, "too_close_to_tell": 4}, "mean_difference": 0.867, "mean_absolute_difference_as_percent_of_the_mean_size": 3.8, "mean_absolute_difference_in_changes_between_members_as_percent_of_their_mean_size": 26.4}}}, {"quantity": "the polar phase's e33, in C/m²", "methods_and_checks": ["DFT, for one domain at 0 K, from structures that the learned potential PET-MAD proposed. Each functional has its own relaxations. Signs are for an axis along the polarisation, as counted from the fluorite structure. This quantity wasn't checked against measurements in HfO2 or ZrO2."], "members": [{"member": "-3%", "r²SCAN+rVV10": -1.94, "r²SCAN": -1.6, "PBEsol": -1.77, "LDA": -2.15}, {"member": "-2%", "r²SCAN+rVV10": -1.85, "r²SCAN": -1.4, "PBEsol": -1.76, "LDA": -1.94}, {"member": "-1%", "r²SCAN+rVV10": -1.55, "r²SCAN": -1.41, "PBEsol": -1.47, "LDA": -1.66}, {"member": "0%", "r²SCAN+rVV10": -1.41, "r²SCAN": -1.3, "PBEsol": -1.35, "LDA": -1.49}, {"member": "1%", "r²SCAN+rVV10": -1.38, "r²SCAN": -1.37, "PBEsol": -1.34, "LDA": -1.4}, {"member": "2%", "r²SCAN+rVV10": -1.56, "r²SCAN": -1.8, "PBEsol": -1.57, "LDA": -1.45}, {"member": "3%", "r²SCAN+rVV10": -2.44, "PBEsol": -2.48, "LDA": -2.02}], "agreement": {"margin": 0.015, "all methods": {"on_each_member's_sign": {"agree": 7, "disagree": 0}, "on_each_pair's_order": {"agree": 13, "disagree": 6, "too_close_to_tell": 2}}, "PBEsol against r²SCAN+rVV10": {"on_each_member's_sign": {"agree": 7, "disagree": 0}, "on_each_pair's_order": {"agree": 18, "disagree": 0, "too_close_to_tell": 3}, "mean_difference": 0.0557, "mean_absolute_difference_as_percent_of_the_mean_size": 4.0, "mean_absolute_difference_in_changes_between_members_as_percent_of_their_mean_size": 19.2}, "LDA against r²SCAN+rVV10": {"on_each_member's_sign": {"agree": 7, "disagree": 0}, "on_each_pair's_order": {"agree": 18, "disagree": 2, "too_close_to_tell": 1}, "mean_difference": 0.00286, "mean_absolute_difference_as_percent_of_the_mean_size": 8.6, "mean_absolute_difference_in_changes_between_members_as_percent_of_their_mean_size": 52.9}, "r²SCAN against r²SCAN+rVV10": {"on_each_member's_sign": {"agree": 6, "disagree": 0}, "on_each_pair's_order": {"agree": 10, "disagree": 3, "too_close_to_tell": 2}, "mean_difference": 0.135, "mean_absolute_difference_as_percent_of_the_mean_size": 13.3, "mean_absolute_difference_in_changes_between_members_as_percent_of_their_mean_size": 108.2}}}, {"quantity": "the polar phase's d33 with its plane clamped, in pm/V", "methods_and_checks": ["DFT, for one domain at 0 K, from structures that the learned potential PET-MAD proposed. Each functional has its own relaxations. Signs are for an axis along the polarisation, as counted from the fluorite structure. This quantity wasn't checked against measurements in HfO2 or ZrO2."], "members": [{"member": "-3%", "r²SCAN+rVV10": -6.91, "r²SCAN": -7.45, "PBEsol": -6.51, "LDA": -6.08}, {"member": "-2%", "r²SCAN+rVV10": -6.81, "r²SCAN": -5.96, "PBEsol": -7.05, "LDA": -4.19}, {"member": "-1%", "r²SCAN+rVV10": -4.02, "r²SCAN": -5.04, "PBEsol": -3.84, "LDA": -3.08}, {"member": "0%", "r²SCAN+rVV10": -3.09, "r²SCAN": -3.51, "PBEsol": -2.9, "LDA": -2.37}, {"member": "1%", "r²SCAN+rVV10": -2.43, "r²SCAN": -2.75, "PBEsol": -2.13, "LDA": -1.64}, {"member": "2%", "r²SCAN+rVV10": -1.73, "r²SCAN": -2.01, "PBEsol": -1.15, "LDA": -0.6}, {"member": "3%", "r²SCAN+rVV10": -0.72, "PBEsol": 0.28, "LDA": 0.48}], "agreement": {"margin": 0.05, "all methods": {"on_each_member's_sign": {"agree": 6, "disagree": 1}, "on_each_pair's_order": {"agree": 20, "disagree": 1}}, "PBEsol against r²SCAN+rVV10": {"on_each_member's_sign": {"agree": 6, "disagree": 1}, "on_each_pair's_order": {"agree": 20, "disagree": 1}, "mean_difference": 0.344, "mean_absolute_difference_as_percent_of_the_mean_size": 11.2, "mean_absolute_difference_in_changes_between_members_as_percent_of_their_mean_size": 15.6}, "LDA against r²SCAN+rVV10": {"on_each_member's_sign": {"agree": 6, "disagree": 1}, "on_each_pair's_order": {"agree": 21, "disagree": 0}, "mean_difference": 1.18, "mean_absolute_difference_as_percent_of_the_mean_size": 32.0, "mean_absolute_difference_in_changes_between_members_as_percent_of_their_mean_size": 22.5}, "r²SCAN against r²SCAN+rVV10": {"on_each_member's_sign": {"agree": 6, "disagree": 0}, "on_each_pair's_order": {"agree": 15, "disagree": 0}, "mean_difference": -0.288, "mean_absolute_difference_as_percent_of_the_mean_size": 13.7, "mean_absolute_difference_in_changes_between_members_as_percent_of_their_mean_size": 25.6}}}, {"quantity": "the tetragonal phase's static permittivity normal to the film, with its fourfold axis at about 55° to the film's normal", "methods_and_checks": ["DFT, for one domain at 0 K, from structures that the learned potential PET-MAD proposed. Each functional has its own relaxations. Against measurements, the static permittivity of stress-free cells in r²SCAN+rVV10 had errors of −31 to +145% (8 values) in HfO2 and its alloys and −11 to +27% (6 values) in ZrO2 and its alloys."], "members": [{"member": "-3%", "note": "In every method the tetragonal cell has distorted with the cell's own period, and only 50% of the Hf and Zr that could have eight bonds keep them. That can halve its permittivity.", "r²SCAN+rVV10": 41.9, "r²SCAN": 40.9, "PBEsol": 44.7, "LDA": 50.3}, {"member": "-2%", "note": "In every method the tetragonal cell has distorted with the cell's own period, and only 23 to 38% of the Hf and Zr that could have eight bonds keep them. That can halve its permittivity.", "r²SCAN+rVV10": 41.3, "r²SCAN": 32.8, "PBEsol": 44.1, "LDA": 41.8}, {"member": "-1%", "note": "In every method the tetragonal cell has distorted with the cell's own period, and only 30 to 53% of the Hf and Zr that could have eight bonds keep them. That can halve its permittivity.", "r²SCAN+rVV10": 34.0, "r²SCAN": 34.1, "PBEsol": 40.9, "LDA": 39.2}, {"member": "0%", "note": "In every method the tetragonal cell has distorted with the cell's own period, and only 30 to 38% of the Hf and Zr that could have eight bonds keep them. That can halve its permittivity.", "r²SCAN+rVV10": 33.1, "r²SCAN": 33.9, "PBEsol": 36.5, "LDA": 34.1}, {"member": "1%", "note": "In every method the tetragonal cell has distorted with the cell's own period, and only 27 to 30% of the Hf and Zr that could have eight bonds keep them. That can halve its permittivity.", "r²SCAN+rVV10": 26.5, "r²SCAN": 26.6, "PBEsol": 28.3, "LDA": 27.3}, {"member": "2%", "note": "In every method the tetragonal cell has distorted with the cell's own period, and only 15 to 27% of the Hf and Zr that could have eight bonds keep them. That can halve its permittivity.", "r²SCAN+rVV10": 23.9, "r²SCAN": 24.5, "PBEsol": 24.9, "LDA": 23.8}, {"member": "3%", "note": "In every method the tetragonal cell has distorted with the cell's own period, and only 15 to 23% of the Hf and Zr that could have eight bonds keep them. That can halve its permittivity. The tetragonal phase's ions don't respond linearly to fields of ±1 MV/cm in r²SCAN+rVV10, so its linear values may hold only for much smaller ones.", "r²SCAN+rVV10": 22.3, "r²SCAN": 22.7, "PBEsol": 23.5, "LDA": 23.6}], "agreement": {"margin": 0.4, "all methods": {"on_each_member's_sign": {"agree": 7, "disagree": 0}, "on_each_pair's_order": {"agree": 17, "disagree": 2, "too_close_to_tell": 2}}, "r²SCAN against r²SCAN+rVV10": {"on_each_member's_sign": {"agree": 7, "disagree": 0}, "on_each_pair's_order": {"agree": 18, "disagree": 2, "too_close_to_tell": 1}, "mean_difference": -1.07, "mean_absolute_difference_as_percent_of_the_mean_size": 5.2, "mean_absolute_difference_in_changes_between_members_as_percent_of_their_mean_size": 31.1}, "PBEsol against r²SCAN+rVV10": {"on_each_member's_sign": {"agree": 7, "disagree": 0}, "on_each_pair's_order": {"agree": 21, "disagree": 0}, "mean_difference": 2.84, "mean_absolute_difference_as_percent_of_the_mean_size": 8.9, "mean_absolute_difference_in_changes_between_members_as_percent_of_their_mean_size": 22.8}, "LDA against r²SCAN+rVV10": {"on_each_member's_sign": {"agree": 7, "disagree": 0}, "on_each_pair's_order": {"agree": 20, "disagree": 0, "too_close_to_tell": 1}, "mean_difference": 2.44, "mean_absolute_difference_as_percent_of_the_mean_size": 7.8, "mean_absolute_difference_in_changes_between_members_as_percent_of_their_mean_size": 35.0}}}, {"quantity": "the monoclinic phase's static permittivity normal to the film, with its long axis (when stress-free) at about 55° to the film's normal, its twofold axis at about 55° to the film's normal and the normal within its obtuse angle", "methods_and_checks": ["DFT, for one domain at 0 K, from structures that the learned potential PET-MAD proposed. Each functional has its own relaxations. Against measurements, the static permittivity of stress-free cells in r²SCAN+rVV10 had errors of −31 to +145% (8 values) in HfO2 and its alloys and −11 to +27% (6 values) in ZrO2 and its alloys."], "members": [{"member": "1%", "r²SCAN+rVV10": 20.4, "r²SCAN": 20.7, "PBEsol": 21.1, "LDA": 20.1}, {"member": "2%", "r²SCAN+rVV10": 19.8, "r²SCAN": 20.1, "PBEsol": 20.6, "LDA": 19.6}, {"member": "3%", "r²SCAN+rVV10": 19.3, "r²SCAN": 19.7, "PBEsol": 20.2, "LDA": 19.3}], "agreement": {"margin": 0.2, "all methods": {"on_each_member's_sign": {"agree": 3, "disagree": 0}, "on_each_pair's_order": {"agree": 3, "disagree": 0}}, "r²SCAN against r²SCAN+rVV10": {"on_each_member's_sign": {"agree": 3, "disagree": 0}, "on_each_pair's_order": {"agree": 3, "disagree": 0}, "mean_difference": 0.333, "mean_absolute_difference_as_percent_of_the_mean_size": 1.7, "mean_absolute_difference_in_changes_between_members_as_percent_of_their_mean_size": 9.1}, "PBEsol against r²SCAN+rVV10": {"on_each_member's_sign": {"agree": 3, "disagree": 0}, "on_each_pair's_order": {"agree": 3, "disagree": 0}, "mean_difference": 0.8, "mean_absolute_difference_as_percent_of_the_mean_size": 4.0, "mean_absolute_difference_in_changes_between_members_as_percent_of_their_mean_size": 18.2}, "LDA against r²SCAN+rVV10": {"on_each_member's_sign": {"agree": 3, "disagree": 0}, "on_each_pair's_order": {"agree": 3, "disagree": 0}, "mean_difference": -0.167, "mean_absolute_difference_as_percent_of_the_mean_size": 0.8, "mean_absolute_difference_in_changes_between_members_as_percent_of_their_mean_size": 27.3}}}]}